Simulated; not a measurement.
{"formula": "IrPS", "space_group": "P2_1/c", "property": "effective masses", "method": {"name": "r²SCAN without spin–orbit coupling or phonons, as the bare bands' conductivity masses, averaged over each edge's carriers at 300 K", "program": "The DFT code and BoltzTraP2 26.3.1", "known_error": "In our tests against HSE06 with spin–orbit coupling, r²SCAN's mean masses were 8% off for the electrons of 12 semiconductors and 13% off for the holes of nine, which were mostly too light."}, "notes": ["A carrier's mass is the harmonic mean over directions.", "The distance to the next band is the least at one k-point, among the states within 0.1 eV of the edge.", "Spin–orbit coupling on its heavy atoms can change the masses markedly.", "Coordinates of k are in the reciprocal axes of the conventional cell.", "The remaining notes are on the crystal's structure and ground state.", "The gap in r²SCAN is typically 20 to 30% too narrow, by our tests."], "structure": {"cell": {"a": 5.838, "b": 5.673, "c": 5.8, "beta": 102.1}, "sites": [["Ir", "4e", 0.2428, 0.008, 0.2483], ["P", "4e", 0.1451, 0.1157, 0.8534], ["S", "4e", 0.3433, 0.6146, 0.1606]], "relaxed_in": "r²SCAN", "starting_structure": "a calculated one from the Alexandria database"}, "values": {"electron_mass_mₑ": 0.55, "electron_masses_by_direction_mₑ": {"at 3° from the normal to the bc plane": 0.29, "at 3° from c": 0.76, "along b": 1.3}, "electron_density_of_states_mass_mₑ": 1.1, "effective_density_of_conduction_states_at_300_K_per_cm3": 3.1e+19, "conduction_bottom_at": "near k = (0.43, 0, 0.23)", "distance_to_the_next_conduction_band_eV": 0.13, "hole_mass_mₑ": 0.4, "hole_masses_by_direction_mₑ": {"at 4° from [10−1]": 0.22, "at 4° from [101]": 0.53, "along b": 0.89}, "hole_density_of_states_mass_mₑ": 0.73, "effective_density_of_valence_states_at_300_K_per_cm3": 1.6e+19, "valence_top_at": "near k = (0.43, 0, −0.43)", "distance_to_the_next_valence_band_eV": 0.22}, "ground_state": {"method": "r²SCAN", "program": "dft", "energy_above_hull_meV_per_atom": 41, "magnetic_order": "none"}, "notes_on_the_results": {"notes": ["The remaining notes are on the crystal's structure and ground state.", "The crystal lies 41 meV per atom above another structure of this formula, one built by analogy with a form of IrSbS, in space group Pca2_1."]}, "run_times": {"this_property": ["r²SCAN single point with band energies, 2 runs (12 atoms, 48 k-points): 8 s (bands at 2 k-points) and 17 s (bands at 87 k-points) on 4 vCPUs (AMD EPYC).", "r²SCAN single point with band energies, 4 runs (12 atoms, 48 k-points): from 12 s (bands at 294 k-points) to 12 s (bands at 320 k-points) on 16 vCPUs (AMD EPYC), summing to 48 s.", "BoltzTraP2, band interpolation and Boltzmann transport (12 atoms, 4 bands, 597 irreducible k-points): 7 s on 4 vCPUs (AMD EPYC).", "Together these used 15 vCPU-minutes."]}}